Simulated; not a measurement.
{"formula": "Sr8P5H", "space_group": "I-4", "property": "electric field gradients and quadrupole couplings", "method": {"name": "r²SCAN+rVV10", "program": "dft", "known_error": "In our tests on 74 crystals, 83 quadrupole couplings of various elements lay typically 10% from the measured ones, and within 25% four times in five, though small ones can be far off."}, "notes": ["The gradients are for atoms at rest. Vzz is the tensor's principal value of largest size. A coupling is the size of eQVzz/h, for the isotope's tabulated quadrupole moment Q (Stone, IAEA, INDC(NDS)-0833, 2021). A site's number counts its element's sites in the structure's order.", "Our tests had no ²H.", "The remaining notes are on the crystal's structure and ground state.", "The gap in r²SCAN+rVV10 is typically 20 to 30% too narrow, by our tests."], "caution": "Some of these results are doubtful; see the notes after them.", "structure": {"cell": {"a": 9.172, "c": 9.235}, "sites": [["Sr", "8g", 0.0678, 0.1788, 0.3052], ["Sr", "8g", 0.0714, 0.3111, 0.9297], ["P", "2a", 0, 0, 0], ["P", "8g", 0.1317, 0.2489, 0.6188], ["H", "2c", 0, 0.5, 0.25]], "relaxed_in": "r²SCAN+rVV10", "starting_structure": "a calculated one from the Alexandria database"}, "values": {"sites": {"Sr1": {"Vzz_1e21_V_per_m2": 8.12, "asymmetry": 0.47, "isotope": "87Sr", "quadrupole_coupling_size_MHz": 59.9, "highest_NQR_line_MHz": 9.8}, "Sr2": {"Vzz_1e21_V_per_m2": 5.72, "asymmetry": 0.18, "isotope": "87Sr", "quadrupole_coupling_size_MHz": 42.2, "highest_NQR_line_MHz": 7.01}, "P1": {"Vzz_1e21_V_per_m2": 2.67, "asymmetry": 0.0}, "P2": {"Vzz_1e21_V_per_m2": 2.4, "asymmetry": 0.85}, "H": {"Vzz_1e21_V_per_m2": -0.051, "asymmetry": 0.0, "Vzz_axis": "along c", "isotope": "2H", "quadrupole_coupling_size_MHz": 0.0035, "highest_NQR_line_MHz": 0.0026}}}, "ground_state": {"method": "r²SCAN+rVV10", "program": "dft", "energy_above_hull_meV_per_atom": 28, "magnetic_order": "none"}, "notes_on_the_results": {"notes": ["Where the asymmetry is near 1, Vzz's sign and axis say little."]}, "run_times": {"this_property": ["r²SCAN+rVV10 single point with electric field gradients (14 atoms, 96 k-points): 40 s on 4 vCPUs (Intel Xeon)."]}}